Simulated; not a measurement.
{"formula": "BaY2F8", "space_group": "C2/m", "property": "band gap under pressure", "method": {"name": "r²SCAN, from cells of slightly less and more volume with the shape and atoms relaxed, at 0 K", "program": "dft", "known_error": "In our tests of r²SCAN on nine mostly stiff crystals without moments, the gap's dE/d ln V was on average 1.0 eV from the measured one and its dE/dP 7 meV per GPa, though a soft crystal's error per GPa can be many times that."}, "notes": ["The remaining notes are on the crystal's structure and ground state.", "The gap of a halide in r²SCAN is typically 25 to 35% too narrow, by our tests."], "structure": {"cell": {"a": 6.979, "b": 10.497, "c": 4.267, "beta": 99.88}, "sites": [["Ba", "2a", 0, 0, 0], ["Y", "4h", 0, 0.3239, 0.5], ["F", "4g", 0, 0.2587, 0], ["F", "4i", 0.3913, 0, 0.2216], ["F", "8j", 0.1873, 0.1398, 0.5629]], "relaxed_in": "r²SCAN", "starting_structure": "a calculated one from the Materials Project"}, "values": {"gap_slope_with_pressure_meV_per_GPa": 26.5, "gap_slope_with_log_volume_eV": -2.33, "least_direct_gap_slope_with_log_volume_eV": -1.9, "hydrostatic_bulk_modulus_GPa": 88.0}, "ground_state": {"method": "r²SCAN", "program": "dft", "energy_above_hull_meV_per_atom": 0, "band_gap_eV": 7.98, "magnetic_order": "none"}, "notes_on_the_results": {"notes": ["With 2% less and more volume (steps of 0.02 in ln V), and the shape and atoms relaxed, the pressure changes by +1.84 and −1.68 GPa, which is a bulk modulus of 88.0 GPa. Each 1% of volume changes a by 0.30%, b by 0.31% and c by 0.35%, and the angles too.", "The r²SCAN gap changes by +45 meV when squeezed and by −48 meV when stretched, so dE/d ln V is −2.33 eV and dE/dP is 26.5 meV per GPa.", "The least direct gap changes by +36 meV when squeezed and by −40 meV when stretched, so its dE/d ln V is −1.90 eV and its dE/dP is 21.6 meV per GPa."]}, "run_times": {"this_property": ["r²SCAN relaxation in a fixed cell, 7 runs (11 atoms, 288 k-points): from 6 s (1 step) to 18 s (4 steps) on 16 vCPUs, summing to 82 s.", "r²SCAN single point with band energies, 3 runs (11 atoms, 72 k-points): from 9 s (bands at 44 k-points) to 11 s (bands at 64 k-points) on 4 vCPUs (AMD EPYC), summing to 31 s.", "Together these used 24 vCPU-minutes."]}}